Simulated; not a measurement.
{"formula": "VPO4", "space_group": "Cmcm", "property": "electric field gradients and quadrupole couplings", "method": {"name": "r²SCAN+U (U = 1 eV on V)", "program": "dft", "known_error": "In our tests on 74 crystals, none a known magnet or with a U, 83 quadrupole couplings lay typically 10% from the measured ones, but small ones can be far off, and in four salts with nearly degenerate d orbitals Fe's Mössbauer splittings were mostly 1.6 to 3 times too large."}, "notes": ["The gradients are for atoms at rest. Vzz is the tensor's principal value of largest size. A coupling is the size of eQVzz/h, for the isotope's tabulated quadrupole moment Q (Stone, IAEA, INDC(NDS)-0833, 2021). A site's number counts its element's sites in the structure's order.", "The gradients are those of the magnetic state, whose order, uneven filling of the orbitals or slight distortion can give a site a gradient or an asymmetry that the structure's symmetry forbids. Where it makes a site's atoms differ, the largest is given. An NQR line leaves out the hyperfine field of that order, which would split it.", "The remaining notes are on the crystal's structure and ground state.", "In our tests on oxides, the gap in r²SCAN with a U missed measured ones by 0.5 eV on average, and was about as often too wide as too narrow.", "r²SCAN+U can choose the wrong magnetic order, or give one to a crystal that really has none."], "caution": "Some of these results are doubtful; see the notes after them.", "structure": {"cell": {"a": 5.25, "b": 7.81, "c": 6.294}, "sites": [["V", "4a", 0, 0, 0], ["P", "4c", 0, 0.3505, 0.25], ["O", "8f", 0, 0.2439, 0.0482], ["O", "8g", 0.2432, 0.4659, 0.25]], "relaxed_in": "r²SCAN+U (U = 1 eV on V)", "starting_structure": "a measured one from the Crystallography Open Database"}, "values": {"sites": {"V": {"Vzz_1e21_V_per_m2": 8.38, "asymmetry": 0.34, "Vzz_axis": "along a", "isotope": "51V", "quadrupole_coupling_size_MHz": 10.5, "highest_NQR_line_MHz": 2.23}, "P": {"Vzz_1e21_V_per_m2": -1.06, "asymmetry": 0.98}, "O1": {"Vzz_1e21_V_per_m2": 8.9, "asymmetry": 0.13, "isotope": "17O", "quadrupole_coupling_size_MHz": 5.51, "highest_NQR_line_MHz": 1.65}, "O2": {"Vzz_1e21_V_per_m2": 9.54, "asymmetry": 0.73, "isotope": "17O", "quadrupole_coupling_size_MHz": 5.9, "highest_NQR_line_MHz": 1.63}}}, "ground_state": {"method": "r²SCAN+U", "program": "dft", "energy_above_hull_meV_per_atom": 0, "magnetic_order": "antiferromagnetic"}, "notes_on_the_results": {"notes": ["By Löwdin's projections, V's d orbitals hold 3.17 electrons, and dxy + dx²−y² − (dxz + dyz)/2 − dz² is +0.25, with z along the axis of Vzz. These counts move charge from anions to cations, so they compare only between sites with like neighbours, and to about 0.03 electron. A positive imbalance makes Vzz more positive, but uneven p orbitals, which aren't counted, often outweigh it.", "Where the asymmetry is near 1, Vzz's sign and axis say little.", "The remaining notes are on the crystal's structure and ground state.", "The electrons with a U may settle in several states, and this is the lowest that a search found in this cell."]}, "run_times": {"this_property": ["r²SCAN+U single point with electric field gradients (24 atoms, 144 k-points, spin-polarised): 15 s on 16 vCPUs (AMD EPYC).", "r²SCAN+U single point (24 atoms, 144 k-points, spin-polarised): 15 s on 16 vCPUs (AMD EPYC).", "Together these used 8.0 vCPU-minutes."]}}